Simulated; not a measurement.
{"formula": "Bi2OF4", "space_group": "C2/c", "property": "Seebeck coefficient against doping and temperature", "of": {"carriers": "electrons"}, "method": {"name": "Boltzmann equation at a constant relaxation time, on HSE06's bands with spin–orbit coupling, as our own script fitted them to its levels and r²SCAN's", "program": "The DFT code and BoltzTraP2 26.3.1", "known_error": "In our only tests with gaps over 1 eV in r²SCAN, on three oxides and TiCoSb, whose gaps reach 2.2 eV, it fell short of all 14 measured coefficients, typically by a third."}, "notes": ["BoltzTraP2 interpolated the bands from 180 k-points that symmetry leaves distinct, and misses further points near the edges by about 1 meV.", "Each mass is that of one parabolic band with as many electrons and the same conductivity or Seebeck coefficient.", "The values without an axis are for grains of all orientations side by side. In so low a symmetry the axes are the conductivity's principal ones, which are found anew at each doping and temperature.", "While one sign of carrier conducts, the coefficient depends on how the relaxation time changes with energy, and not on its length. The second set of values has scattering in proportion to the density of states, which in doped crystals missed measurements by more, nearly always falling short, and sometimes had the wrong sign.", "The highest power factor is sought among the dopings of 10¹⁷ to 10²¹ per cm³ that give the coefficient the carriers' own sign, and leave the Fermi level within 0.5 eV of the gap.", "Doping only moves the Fermi level in the static crystal's bands, which is crude at 10²¹ per cm³. Phonon drag and polarons are left out, and whether the crystal can be so doped or so heated isn't calculated.", "The remaining notes are on the crystal's structure and ground state.", "With spin–orbit coupling a gap in r²SCAN is usually too narrow, so it needn't be nearer the real one than the gap without."], "caution": "The crystal's structure or ground state is in some doubt; see the notes after the results.", "structure": {"cell": {"a": 13.236, "b": 5.98, "c": 5.488, "beta": 115.07}, "sites": [["Bi", "8f", 0.1086, 0.2186, 0.1437], ["O", "4e", 0, 0.9817, 0.25], ["F", "8f", 0.0765, 0.3597, 0.5109], ["F", "8f", 0.2246, -0.013, 1.0075]], "relaxed_in": "r²SCAN", "starting_structure": "a calculated one from the Materials Project"}, "values": {"net_doping_per_cm3": [1e+18, 1e+19, 1e+20, 1e+21], "seebeck_coefficient_microvolt_per_K": {"300 K": [-616, -418, -228, -69], "600 K": [-698, -500, -303, -117], "900 K": [-740, -542, -344, -152]}, "seebeck_coefficient_with_scattering_by_density_of_states_microvolt_per_K": {"300 K": [-551, -354, -168, -38], "600 K": [-645, -446, -251, -75], "900 K": [-694, -495, -298, -109]}, "seebeck_coefficient_by_axis_microvolt_per_K": {"best conducting": {"300 K": [-620, -423, -232, -72], "600 K": [-701, -503, -306, -118], "900 K": [-743, -544, -347, -154]}, "second": {"300 K": [-622, -425, -234, -70], "600 K": [-702, -504, -306, -118], "900 K": [-741, -542, -344, -150]}, "third": {"300 K": [-602, -404, -212, -61], "600 K": [-687, -489, -293, -114], "900 K": [-736, -538, -341, -153]}}, "conductivity_over_relaxation_time_1e18_per_ohm_m_s": {"300 K": [0.015, 0.15, 1.5, 11], "600 K": [0.012, 0.12, 1.1, 9.2], "900 K": [0.0089, 0.089, 0.87, 7.3]}, "conductivity_over_relaxation_time_by_axis_1e18_per_ohm_m_s": {"best conducting": {"300 K": [0.019, 0.19, 1.8, 14], "600 K": [0.015, 0.15, 1.4, 12], "900 K": [0.011, 0.11, 1.1, 9.4]}, "second": {"300 K": [0.015, 0.15, 1.5, 12], "600 K": [0.012, 0.12, 1.2, 9.7], "900 K": [0.0093, 0.093, 0.91, 7.7]}, "third": {"300 K": [0.012, 0.12, 1.1, 7.2], "600 K": [0.0082, 0.082, 0.79, 5.9], "900 K": [0.006, 0.06, 0.59, 4.8]}}, "fermi_level_above_the_conduction_band_bottom_eV": {"300 K": [-0.12, -0.06, 0.0, 0.11], "600 K": [-0.31, -0.19, -0.06, 0.09], "900 K": [-0.51, -0.33, -0.15, 0.05]}, "conductivity_mass_in_electron_masses": {"300 K": [1.8, 1.8, 1.9, 2.5], "600 K": [2.4, 2.4, 2.5, 3.1], "900 K": [3.2, 3.2, 3.2, 3.8]}, "seebeck_mass_in_electron_masses": {"300 K": [2.6, 2.6, 2.6, 2.4], "600 K": [2.4, 2.4, 2.4, 2.2], "900 K": [2.3, 2.3, 2.2, 2.1]}, "highest_power_factor_over_relaxation_time_1e10_W_per_m_K2_s": {"300 K": 8.8, "600 K": 15, "900 K": 18}, "doping_at_that_power_factor_per_cm3": {"300 K": 3e+20, "600 K": 4e+20, "900 K": 7e+20}, "seebeck_coefficient_at_that_power_factor_microvolt_per_K": {"300 K": -156, "600 K": -180, "900 K": -186}, "gap_of_these_bands_eV": 4.96}, "ground_state": {"method": "r²SCAN", "program": "dft", "energy_above_hull_meV_per_atom": 0, "magnetic_order": "none"}, "notes_on_the_results": {"notes": ["The bands are r²SCAN's, corrected by a fit to HSE06's own levels at 38 k-points. Near the edges the fit misses a point that is left out of it by about 2 meV, on average.", "The bands have a gap of 4.96 eV, against a gap of 4.13 eV in r²SCAN with spin–orbit coupling.", "Within 0.3 eV of their bottom, the conduction bands have minima at a point near k = (1, 0.33, 0) (2 valleys) and at the zone-boundary point k = (1, 0, 0) (one valley, 0.23 eV higher). Here k is in the reciprocal axes of the conventional cell. Valleys with a barrier of under 15 meV between them count as one.", "The remaining notes are on the crystal's structure and ground state.", "The crystal's relaxation moved far from the starting structure.", "Without spin–orbit coupling, a wide gap in r²SCAN of an oxide of Bi is typically within about 10% of the measured edge of absorption."]}, "run_times": {"this_property": ["r²SCAN+SOC single point with band energies, 5 runs (14 atoms, 48 k-points): from 12 s (bands at 7 k-points) to 69 s (bands at 78 k-points) on 16 vCPUs, summing to 2.2 min.", "Gaussian-process model of a hybrid's correction to the bands, 3 runs: 2 s each on 4 vCPUs (AMD EPYC), summing to 6 s.", "HSE06+SOC single point with band energies, 2 runs (14 atoms, 16 k-points, light settings): 56 s (bands at 13 k-points) and 83 s (bands at 18 k-points) on 16 vCPUs (AMD EPYC).", "BoltzTraP2, band interpolation and Boltzmann transport (14 atoms, 9 bands, 180 irreducible k-points): 6 s on 4 vCPUs (AMD EPYC).", "BoltzTraP2, band interpolation and search for valleys (14 atoms, 9 bands, 180 irreducible k-points): 4 s on 4 vCPUs (AMD EPYC).", "Together these used 74 vCPU-minutes."]}}